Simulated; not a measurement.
{"subject": "Diffusion of Ti along the Σ13 (431)[-111] symmetric tilt boundary of Cu (fcc)", "series": ["Solutes and the host's own atoms diffusing along the Σ13 (431)[-111] symmetric tilt boundary of Cu (fcc), in which the moving element changes", "Diffusion of Ti along grain boundaries of Cu (fcc), in which the boundary changes", "Diffusion of Ti along the Σ13 (431)[-111] symmetric tilt boundary of metals, in which the host changes"], "method": "Plane-wave PAW r²SCAN, at a cutoff of 450 eV, with no spin–orbit coupling, zero-point energy, tunnelling or entropy. The periodic cell has 204 sites and one defect, 9.8 Å from its images. Its size is fixed, as are the atoms at its second boundary, 12.2 Å away. The perfect crystal's cell has 108 sites, and meshes that are about as dense. A learned potential proposed the defect's forms and the hops between them, some of several atoms at once, within about 4.5 Å of the boundary. An optimiser of ours then relaxed on r²SCAN's forces the forms that might be lowest, and the forms and saddles of the lowest routes, aiming at 0.03 eV/Å, on 4 k-points and with a Gaussian smearing of 0.25 eV. It passed by those of the host's hops that the potential, corrected by the case's DFT results, put about 0.3 eV or more under their route's top. Hops in which atoms pass from site to site in a ring round the cell were left out. Each relaxed hop was traced from end to end, in steps that move no atom by more than about 1 Å, so a short one may have no points but its ends and its top. No frequencies were calculated. Each energy is a single point on 25 k-points, with a search for lower electronic states, extrapolated from a smearing of 0.15 eV. There the program solves a few k-points and interpolates to the rest, and the search's trials take a coarser mesh. The other methods are such single points on r²SCAN's deciding structures, on 25 k-points, scaled to their own volume of Cu: PBEsol (360 eV, lengths × 0.9964) and RPBE (360 eV, lengths × 1.0269). Lengths, charges and moments are r²SCAN's. A route is a chain of hops that carries Ti on without end, at least partly along the named direction, and its migration barrier is its highest point over that defect's lowest form. A guest and its vacancy or extra atom travel together, within about half the cell's width, so routes on which they part are left out. Each activation energy counts from the lowest state in its own cell, so where the boundary binds the mover it can have a higher one than the crystal and still carry more. An activation energy adds the cost of forming that defect from the lowest state of Ti in the same cell, with the host's atoms taken from or given to the perfect crystal.", "known_errors": "In random cases without a gap, a second search, twice as hard and on another potential, changed the easiest direction's value by 0.03 eV on average (2% of the mean value), and by over 0.1 eV in 4 of 32, and the other direction's by 0.02 eV on average (1% of the mean value), and by over 0.1 eV in 3 of 32. In tests, mostly of metals' grain boundaries, a new search in a cell of about twice the area changed the easiest direction's value by 0.15 eV on average (8% of the mean value), and by over 0.1 eV in 7 of 12, and the other direction's by 0.13 eV on average (6% of the mean value), and by over 0.1 eV in 3 of 11. One ordered boundary or interface at 0 K isn't a real one, which is more disordered and has many routes.", "lab_check": "This sort missed its lab check, of activation energies in metals. Differences between guests in one metal were off by 0.41 eV, or 148% of their measured size. Differences between metals' self-diffusion were off by 0.50 eV, or 54% of their measured size. Most guests' measurements are of the triple product, which includes segregation, and were compared with the route's top over the guest in the perfect crystal. The median of three of our higher-energy boundaries stood for a polycrystal. Each was taken in its easiest direction, though a real polycrystal needs the harder ones too.", "clean_boundary": {"method": "r²SCAN", "crystal": "fcc", "sigma": 13, "disorientation_deg": 27.8, "energy_J_m2": 0.94, "excess_volume_A": 0.28, "work_of_separation_J_m2": 2.81, "roomiest_hole_radius_A": 1.92, "roomiest_hole_radius_in_the_bulk_A": 1.79, "repeat_in_coincidence_cells": 1, "found_by": "A search of 692 trials on interatomic potentials, ranked by the learned PET-MAD, varied the grains' slide, the boundary's number of atoms and its repeat, at the crystal's composition. r²SCAN relaxed the lowest candidates, and this is the lowest of those that ended soundly, or the simplest that ties with it. Another form lies within 3% of its energy."}, "doubts": ["Some of these results are doubtful; see the notes after them."], "in_the_perfect_crystal": [{"defect": "Ti on a site", "searched": {"PET-MAD": {"starts": 5, "forms": 1}, "r²SCAN": {"forms": 1}}, "forms": [{"form": "A", "Ti": {"neighbours_A": {"Cu": [2.57, 2.57, 2.57, 2.57, 2.57, 2.57, 2.57, 2.57, 2.57, 2.57, 2.57, 2.58]}, "next_atom_beyond_those_A": 3.57, "Voronoi_volume_A3": 12.0, "from_the_nearest_Cu_site_A": 0.0, "Bader_charge_e": 1.39, "moment_muB": 0.0}, "over_the_lowest_form_eV": {"r²SCAN": 0.0}}], "lowest_form_over_the_lowest_state_of_Ti_here_eV": {"r²SCAN": 0.0, "PBEsol": 0.0, "RPBE": 0.0}}, {"defect": "Ti in place of Cu, with one Cu vacancy", "searched": {"PET-MAD": {"starts": 20, "forms": 7, "paths": 17}, "r²SCAN": {"forms": 7, "paths": 2, "further_tops_looked_at": 5}}, "forms": [{"form": "A", "Ti": {"neighbours_A": {"Cu": [2.57, 2.57, 2.57, 2.57, 2.57, 2.57, 2.57, 2.57, 2.58, 2.58, 2.58, 2.58]}, "next_atom_beyond_those_A": 3.56, "Voronoi_volume_A3": 12.1, "from_the_nearest_Cu_site_A": 0.0, "Bader_charge_e": 1.39, "moment_muB": 0.0}, "emptiest_Cu_site_before_it_was_emptied": {"neighbours_A": {"Cu": [2.53, 2.53, 2.53, 2.53, 2.53, 2.53, 2.53, 2.53, 2.53, 2.53, 2.53, 2.53]}, "next_atom_beyond_those_A": 3.58, "Voronoi_volume_A3": 11.4}, "nearest_atom_to_that_site_now_A": 2.48, "Ti_to_that_A": 6.69, "over_the_lowest_form_eV": {"r²SCAN": 0.0}}, {"form": "B", "Ti": {"neighbours_A": {"Cu": [2.52, 2.53, 2.53, 2.53, 2.56, 2.56, 2.63, 2.63, 2.63, 2.63, 2.67]}, "next_atom_beyond_those_A": 3.39, "Voronoi_volume_A3": 13.3, "from_the_nearest_Cu_site_A": 0.17, "Bader_charge_e": 1.39, "moment_muB": 0.0}, "emptiest_Cu_site_before_it_was_emptied": {"neighbours_A": {"Cu": [2.53, 2.53, 2.53, 2.53, 2.53, 2.53, 2.53, 2.53, 2.53, 2.53, 2.53, 2.53]}, "next_atom_beyond_those_A": 3.58, "Voronoi_volume_A3": 11.4}, "nearest_atom_to_that_site_now_A": 2.36, "Ti_to_that_A": 2.36, "over_the_lowest_form_eV": {"r²SCAN": 0.01}}, {"form": "C", "Ti": {"neighbours_A": {"Cu": [2.57, 2.57, 2.57, 2.57, 2.57, 2.57, 2.57, 2.57, 2.57, 2.57, 2.58, 2.58]}, "next_atom_beyond_those_A": 3.56, "Voronoi_volume_A3": 12.0, "from_the_nearest_Cu_site_A": 0.0, "Bader_charge_e": 1.38, "moment_muB": 0.0}, "emptiest_Cu_site_before_it_was_emptied": {"neighbours_A": {"Cu": [2.53, 2.53, 2.53, 2.53, 2.53, 2.53, 2.53, 2.53, 2.53, 2.53, 2.53, 2.53]}, "next_atom_beyond_those_A": 3.58, "Voronoi_volume_A3": 11.4}, "nearest_atom_to_that_site_now_A": 2.49, "Ti_to_that_A": 5.65, "over_the_lowest_form_eV": {"r²SCAN": 0.05}}, {"form": "D", "Ti": {"neighbours_A": {"Cu": [2.56, 2.56, 2.57, 2.57, 2.57, 2.57, 2.57, 2.57, 2.57, 2.57, 2.57, 2.57]}, "next_atom_beyond_those_A": 3.56, "Voronoi_volume_A3": 12.0, "from_the_nearest_Cu_site_A": 0.01, "Bader_charge_e": 1.38, "moment_muB": 0.0}, "emptiest_Cu_site_before_it_was_emptied": {"neighbours_A": {"Cu": [2.53, 2.53, 2.53, 2.53, 2.53, 2.53, 2.53, 2.53, 2.53, 2.53, 2.53, 2.53]}, "next_atom_beyond_those_A": 3.58, "Voronoi_volume_A3": 11.4}, "nearest_atom_to_that_site_now_A": 2.49, "Ti_to_that_A": 3.58, "over_the_lowest_form_eV": {"r²SCAN": 0.07}}], "lowest_form_over_the_lowest_state_of_Ti_here_eV": {"r²SCAN": 1.14, "PBEsol": 1.23, "RPBE": 0.98}, "main_hops": [{"hop": 1, "between_forms": ["B", "B"], "atoms_that_move_A": [["Ti", 2.19]], "Ti_at_the_top": {"neighbours_A": {"Cu": [2.41, 2.41, 2.41, 2.41, 2.75, 2.75, 2.75, 2.76]}, "next_atom_beyond_those_A": 3.28, "Voronoi_volume_A3": 14.9, "Bader_charge_e": 1.4, "moment_muB": 0.33}, "top_over_its_two_ends_eV": {"r²SCAN": [0.57, 0.57]}, "top_over_the_lowest_form_eV": {"r²SCAN": 0.57}}, {"hop": 2, "between_forms": ["D", "B"], "atoms_that_move_A": [["Cu", 2.42]], "Cu_at_the_top": {"neighbours_A": {"Cu": [2.33, 2.33, 2.35, 2.35, 2.67, 2.74, 2.76], "Ti": [2.69]}, "next_atom_beyond_those_A": 3.25, "Voronoi_volume_A3": 14.4, "Bader_charge_e": -0.02, "moment_muB": 0.0}, "top_over_its_two_ends_eV": {"r²SCAN": [0.67, 0.73]}, "top_over_the_lowest_form_eV": {"r²SCAN": 0.74}}], "lowest_route_in_any_direction": {"hops_in_a_repeat": 5, "repeat_A": 2.53, "highest_hop": 2, "migration_barrier_eV": {"r²SCAN": 0.74, "PBEsol": 0.74, "RPBE": 0.63}}}, {"defect": "Ti as an interstitial, or on a site beside an interstitial Cu atom", "not_calculated": "The learned potential put this defect's forms, and any routes that it found, over 1 eV above another's."}], "at_the_boundary": [{"defect": "Ti on a site", "searched": {"PET-MAD": {"starts": 30, "forms": 14}, "r²SCAN": {"forms": 1}}, "forms": [{"form": "A", "Ti": {"height_A": 0.01, "neighbours_A": {"Cu": [2.55, 2.59, 2.62, 2.62, 2.67, 2.67, 2.67, 2.69, 2.69, 3.08, 3.09, 3.09, 3.11, 3.18, 3.19, 3.28]}, "next_atom_beyond_those_A": 4.05, "Voronoi_volume_A3": 14.3, "from_the_nearest_Cu_site_A": 0.06, "Bader_charge_e": 1.43, "moment_muB": 0.0}, "over_the_lowest_form_eV": {"r²SCAN": 0.0}}], "lowest_form_over_the_lowest_state_of_Ti_here_eV": {"r²SCAN": 0.0, "PBEsol": 0.0, "RPBE": 0.0}}, {"defect": "Ti in place of Cu, with one Cu vacancy", "searched": {"PET-MAD": {"starts": 292, "forms": 193, "paths": 388}, "r²SCAN": {"forms": 16, "paths": 10, "further_tops_looked_at": 1}}, "forms": [{"form": "A", "Ti": {"height_A": 0.01, "neighbours_A": {"Cu": [2.52, 2.63, 2.65, 2.65, 2.73, 2.73, 2.73, 2.74, 2.79, 2.8, 3.01, 3.02, 3.03, 3.05]}, "next_atom_beyond_those_A": 3.47, "Voronoi_volume_A3": 14.4, "from_the_nearest_Cu_site_A": 0.23, "Bader_charge_e": 1.41, "moment_muB": 0.08}, "emptiest_Cu_site_before_it_was_emptied": {"height_A": 0.0, "neighbours_A": {"Cu": [2.29, 2.29, 2.42, 2.42, 2.43, 2.47, 2.49, 2.5, 2.5]}, "next_atom_beyond_those_A": 3.2, "Voronoi_volume_A3": 11.4}, "nearest_atom_to_that_site_now_A": 1.9, "Ti_to_that_A": 2.26, "over_the_lowest_form_eV": {"r²SCAN": 0.0}}, {"form": "B", "Ti": {"height_A": 2.54, "neighbours_A": {"Cu": [2.48, 2.48, 2.54, 2.61, 2.61, 2.65, 2.67, 2.73, 2.74, 2.74, 2.74, 2.8]}, "next_atom_beyond_those_A": 3.14, "Voronoi_volume_A3": 13.1, "from_the_nearest_Cu_site_A": 0.33, "Bader_charge_e": 1.4, "moment_muB": 0.0}, "emptiest_Cu_site_before_it_was_emptied": {"height_A": 1.17, "neighbours_A": {"Cu": [2.33, 2.43, 2.43, 2.45, 2.46, 2.5, 2.54, 2.56, 2.57, 2.61, 2.64]}, "next_atom_beyond_those_A": 3.42, "Voronoi_volume_A3": 11.5}, "nearest_atom_to_that_site_now_A": 1.81, "Ti_to_that_A": 4.03, "host_atoms_well_off_their_sites": 1, "over_the_lowest_form_eV": {"r²SCAN": 1.02}}, {"form": "C", "Ti": {"height_A": 1.37, "neighbours_A": {"Cu": [2.51, 2.52, 2.55, 2.6, 2.66, 2.69, 2.74, 2.75, 2.78, 2.79, 2.98, 2.98]}, "next_atom_beyond_those_A": 3.23, "Voronoi_volume_A3": 14.3, "from_the_nearest_Cu_site_A": 0.23, "Bader_charge_e": 1.4, "moment_muB": 0.0}, "emptiest_Cu_site_before_it_was_emptied": {"height_A": 2.75, "neighbours_A": {"Cu": [2.43, 2.43, 2.51, 2.52, 2.52, 2.53, 2.54, 2.55, 2.56, 2.57, 2.57, 2.8]}, "next_atom_beyond_those_A": 3.54, "Voronoi_volume_A3": 11.6}, "nearest_atom_to_that_site_now_A": 2.09, "Ti_to_that_A": 2.63, "over_the_lowest_form_eV": {"r²SCAN": 1.17}}], "lowest_form_over_the_lowest_state_of_Ti_here_eV": {"r²SCAN": 0.16, "PBEsol": 0.19, "RPBE": 0.14}, "main_hops": [{"hop": 1, "between_forms": ["one that isn't listed", "one that isn't listed"], "atoms_that_move_A": [["Cu", 2.53], ["Ti", 1.84], ["Cu", 1.02]], "Ti_at_the_top": {"height_A": 1.19, "neighbours_A": {"Cu": [2.4, 2.44, 2.47, 2.5, 2.52, 2.65, 2.68, 2.72, 2.75, 2.77, 2.85]}, "next_atom_beyond_those_A": 3.19, "Voronoi_volume_A3": 13.0, "Bader_charge_e": 1.38, "moment_muB": -0.0}, "top": "Its higher end, as no barrier was found between the two.", "top_over_the_lowest_form_eV": {"r²SCAN": 1.52}}, {"hop": 2, "between_forms": ["one that isn't listed", "one that isn't listed"], "atoms_that_move_A": [["Cu", 1.7], ["Cu", 1.59]], "Cu_at_the_top": {"height_A": 0.32, "neighbours_A": {"Cu": [2.4, 2.41, 2.43, 2.44, 2.45, 2.45, 2.5, 2.65, 2.86], "Ti": [2.47]}, "next_atom_beyond_those_A": 3.33, "Voronoi_volume_A3": 11.9, "Bader_charge_e": -0.2, "moment_muB": -0.0}, "top": "Its higher end, as no barrier was found between the two.", "top_over_the_lowest_form_eV": {"r²SCAN": 1.52}}, {"hop": 3, "between_forms": ["B", "C"], "atoms_that_move_A": [["Ti", 2.3], ["Cu", 1.95]], "Ti_at_the_top": {"height_A": 1.94, "neighbours_A": {"Cu": [2.42, 2.53, 2.56, 2.6, 2.64, 2.65, 2.76, 2.88, 2.97, 3.05]}, "next_atom_beyond_those_A": 3.16, "Voronoi_volume_A3": 15.5, "Bader_charge_e": 1.41, "moment_muB": 0.61}, "top_over_its_two_ends_eV": {"r²SCAN": [0.54, 0.38]}, "top_over_the_lowest_form_eV": {"r²SCAN": 1.55}}], "lowest_route_along_[-111]": {"hops_in_a_repeat": 12, "repeat_A": {"[-111]": 2.06, "[2-57]": 5.26}, "highest_hop": 3, "migration_barrier_eV": {"r²SCAN": 1.55, "PBEsol": 1.63, "RPBE": 1.36}}, "lowest_route_along_[2-57]": {"hops_in_a_repeat": 12, "repeat_A": {"[-111]": 2.06, "[2-57]": 5.26}, "highest_hop": 3, "migration_barrier_eV": {"r²SCAN": 1.55, "PBEsol": 1.63, "RPBE": 1.36}}}, {"defect": "Ti as an interstitial, or on a site beside an interstitial Cu atom", "searched": {"PET-MAD": {"starts": 206, "forms": 62, "paths": 254}, "r²SCAN": {"forms": 17, "paths": 9, "further_tops_looked_at": 3}}, "forms": [{"form": "A", "Ti": {"height_A": 0.01, "neighbours_A": {"Cu": [2.53, 2.6, 2.63, 2.64, 2.67, 2.67, 2.68, 2.69, 2.69]}, "next_atom_beyond_those_A": 3.07, "Voronoi_volume_A3": 14.3, "from_the_nearest_Cu_site_A": 0.06, "Bader_charge_e": 1.43, "moment_muB": 0.0}, "Cu_atom_farthest_off_a_site": {"height_A": 1.11, "neighbours_A": {"Cu": [2.23, 2.31, 2.39, 2.41, 2.43, 2.46, 2.51, 2.52, 2.58, 2.71]}, "next_atom_beyond_those_A": 3.29, "Voronoi_volume_A3": 11.3, "from_the_nearest_Cu_site_A": 1.16}, "Ti_to_that_A": 5.57, "host_atoms_well_off_their_sites": 2, "over_the_lowest_form_eV": {"r²SCAN": 0.0}}, {"form": "B", "Ti": {"height_A": 1.27, "neighbours_A": {"Cu": [2.55, 2.57, 2.57, 2.57, 2.6, 2.61, 2.62, 2.67, 2.67, 2.7, 2.72, 2.76]}, "next_atom_beyond_those_A": 3.4, "Voronoi_volume_A3": 13.0, "from_the_nearest_Cu_site_A": 0.09, "Bader_charge_e": 1.39, "moment_muB": 0.0}, "Cu_atom_farthest_off_a_site": {"height_A": 1.12, "neighbours_A": {"Cu": [2.23, 2.31, 2.39, 2.42, 2.44, 2.46, 2.53, 2.53, 2.54, 2.75]}, "next_atom_beyond_those_A": 3.27, "Voronoi_volume_A3": 11.4, "from_the_nearest_Cu_site_A": 1.16}, "Ti_to_that_A": 3.68, "host_atoms_well_off_their_sites": 2, "over_the_lowest_form_eV": {"r²SCAN": 0.45}}, {"form": "C", "Ti": {"height_A": 0.88, "neighbours_A": {"Cu": [2.27, 2.46, 2.47, 2.48, 2.56, 2.58, 2.64, 2.66, 2.69, 2.7]}, "next_atom_beyond_those_A": 3.05, "Voronoi_volume_A3": 12.6, "from_the_nearest_Cu_site_A": 0.89, "Bader_charge_e": 1.37, "moment_muB": -0.0}, "Cu_atom_farthest_off_a_site": {"height_A": 1.34, "neighbours_A": {"Cu": [2.24, 2.3, 2.36, 2.44, 2.49, 2.5, 2.52, 2.56], "Ti": [2.27]}, "next_atom_beyond_those_A": 2.94, "Voronoi_volume_A3": 10.9, "from_the_nearest_Cu_site_A": 1.42}, "Ti_to_that_A": 2.27, "host_atoms_well_off_their_sites": 1, "over_the_lowest_form_eV": {"r²SCAN": 0.88}}], "lowest_form_over_the_lowest_state_of_Ti_here_eV": {"r²SCAN": 0.12, "PBEsol": 0.14, "RPBE": 0.13}, "main_hops": [{"hop": 1, "between_forms": ["one that isn't listed", "one that isn't listed"], "atoms_that_move_A": [["Cu", 2.59], ["Cu", 1.6]], "Cu_at_the_top": {"height_A": 1.8, "neighbours_A": {"Cu": [2.2, 2.24, 2.34, 2.34, 2.48, 2.57, 2.75, 2.88], "Ti": [2.4]}, "next_atom_beyond_those_A": 3.32, "Voronoi_volume_A3": 12.1, "Bader_charge_e": -0.21, "moment_muB": -0.0}, "top_over_the_lowest_form_eV": {"r²SCAN": 1.72}}, {"hop": 2, "between_forms": ["one that isn't listed", "one that isn't listed"], "atoms_that_move_A": [["Cu", 2.6], ["Cu", 2.36], ["Ti", 2.28], ["Cu", 1.15], ["Cu", 1.09]], "Ti_at_the_top": {"height_A": 0.8, "neighbours_A": {"Cu": [2.37, 2.47, 2.52, 2.61, 2.64, 2.72, 2.77, 2.79, 2.89, 2.97, 3.02]}, "next_atom_beyond_those_A": 3.18, "Voronoi_volume_A3": 14.3, "Bader_charge_e": 1.42, "moment_muB": 0.0}, "top_over_the_lowest_form_eV": {"r²SCAN": 1.77}}, {"hop": 3, "between_forms": ["one that isn't listed", "one that isn't listed"], "atoms_that_move_A": [["Cu", 2.44], ["Cu", 2.38]], "Cu_at_the_top": {"height_A": 1.75, "neighbours_A": {"Cu": [2.31, 2.34, 2.35, 2.38, 2.69, 2.7, 2.8, 2.85], "Ti": [2.69]}, "next_atom_beyond_those_A": 3.25, "Voronoi_volume_A3": 14.0, "Bader_charge_e": -0.06, "moment_muB": 0.0}, "top_over_the_lowest_form_eV": {"r²SCAN": 1.79}}, {"hop": 4, "between_forms": ["B", "C"], "atoms_that_move_A": [["Cu", 2.37], ["Cu", 2.2], ["Ti", 2.11], ["Cu", 1.28], ["Cu", 1.03]], "Ti_at_the_top": {"height_A": 1.02, "neighbours_A": {"Cu": [2.3, 2.41, 2.5, 2.54, 2.66, 2.69, 2.69, 2.72, 2.73, 2.86]}, "next_atom_beyond_those_A": 3.14, "Voronoi_volume_A3": 13.5, "Bader_charge_e": 1.4, "moment_muB": 0.0}, "top_over_its_two_ends_eV": {"r²SCAN": [1.35, 0.92]}, "top_over_the_lowest_form_eV": {"r²SCAN": 1.8}}], "lowest_route_along_[-111]": {"hops_in_a_repeat": 9, "repeat_A": {"[-111]": 4.13, "[2-57]": 5.26}, "highest_hop": 4, "migration_barrier_eV": {"r²SCAN": 1.8, "PBEsol": 1.89, "RPBE": 1.56}}, "lowest_route_along_[2-57]": {"hops_in_a_repeat": 9, "repeat_A": {"[-111]": 4.13, "[2-57]": 5.26}, "highest_hop": 4, "migration_barrier_eV": {"r²SCAN": 1.8, "PBEsol": 1.89, "RPBE": 1.56}}}], "result": {"in the perfect crystal": {"carried_in_r²SCAN_by": "Ti in place of Cu, with one Cu vacancy", "activation_energy_eV": {"r²SCAN": 1.87, "PBEsol": 1.97, "RPBE": 1.62}}, "along [-111]": {"carried_in_r²SCAN_by": "Ti in place of Cu, with one Cu vacancy", "activation_energy_eV": {"r²SCAN": 1.71, "PBEsol": 1.82, "RPBE": 1.5}}, "along [2-57]": {"carried_in_r²SCAN_by": "Ti in place of Cu, with one Cu vacancy", "activation_energy_eV": {"r²SCAN": 1.71, "PBEsol": 1.82, "RPBE": 1.5}}, "segregation_energy_eV_negative_if_bound": {"r²SCAN": -0.64, "PBEsol": -0.64, "RPBE": -0.49}, "easiest_top_over_the_lowest_state_in_the_perfect_crystal_eV": {"r²SCAN": 1.07, "PBEsol": 1.18, "RPBE": 1.01}, "easiest_direction_less_the_perfect_crystal_eV": {"r²SCAN": -0.16, "PBEsol": -0.16, "RPBE": -0.11}, "agreement": "The methods agree on the sign. In r²SCAN, PBEsol and RPBE the activation energy is lower along the boundary. They span 0.05 eV, or 31% of the largest.", "with_the_segregation_energy_counted": {"about": "That difference plus the segregation energy is the change in the activation energy of the flux of Ti, while it's dilute and in equilibrium with the perfect crystal. A strongly bound one soon fills its sites, and then gains less.", "easiest_direction_less_the_perfect_crystal_eV": {"r²SCAN": -0.8, "PBEsol": -0.8, "RPBE": -0.6}, "agreement": "The methods agree on the sign. In r²SCAN, PBEsol and RPBE that flux has a lower activation energy along the boundary. They span 0.20 eV, or 25% of the largest."}, "log10_rates": {"about": "The common logarithm of (kT/h) exp(−E/kT), per second, with that activation energy as E. The prefactor is assumed, and entropies and correlation are left out, so it may be off by a few powers of ten.", "at_100_C": {"easiest direction": {"r²SCAN": -10.2, "PBEsol": -11.7, "RPBE": -7.4, "spread": 4.3}, "perfect crystal": {"r²SCAN": -12.4, "PBEsol": -13.7, "RPBE": -9.0, "spread": 4.7}}, "at_400_C": {"easiest direction": {"r²SCAN": 0.3, "PBEsol": -0.5, "RPBE": 1.9, "spread": 2.4}, "perfect crystal": {"r²SCAN": -0.9, "PBEsol": -1.6, "RPBE": 1.0, "spread": 2.6}}}}, "structures": {"of": "Ti in place of Cu, with one Cu vacancy, at the boundary, relaxed in r²SCAN", "cell_A": [[8.2576, 5.2632, 0.0], [-2.0644, 10.5264, 0.0], [0.0, 0.0, 24.3957]], "boundary_at_z_A": 12.2, "symbols": "Cu Cu Cu Cu Cu Cu Cu Cu Cu Cu Cu Cu Cu Cu Cu Cu Cu Cu Cu Cu Cu Cu Cu Cu Cu Cu Cu Cu Cu Cu Cu Cu Cu Cu Cu Cu Cu Cu Cu Cu Cu Cu Cu Cu Cu Cu Cu Cu Cu Cu Cu Cu Cu Cu Cu Cu Cu Cu Cu Cu Cu Cu Cu Cu Cu Cu Cu Cu Cu Cu Cu Cu Cu Cu Cu Cu Cu Cu Cu Cu Cu Cu Cu Cu Cu Cu Cu Cu Cu Cu Cu Cu Cu Cu Cu Cu Cu Cu Cu Cu Cu Cu Cu Cu Cu Cu Cu Cu Cu Cu Cu Cu Cu Cu Cu Cu Cu Cu Cu Cu Cu Cu Cu Cu Cu Cu Cu Cu Cu Cu Cu Cu Cu Cu Cu Cu Cu Cu Cu Cu Cu Cu Cu Cu Cu Cu Cu Cu Cu Cu Cu Cu Cu Cu Cu Cu Cu Cu Cu Cu Cu Cu Cu Cu Cu Cu Cu Cu Cu Cu Cu Cu Cu Cu Cu Cu Cu Cu Cu Cu Cu Cu Cu Cu Cu Cu Cu Cu Cu Cu Cu Cu Cu Cu Cu Cu Cu Cu Cu Cu Cu Cu Ti", "lowest_form_A": [[6.18, 1.46, 0.0], [4.1, 2.84, 0.0], [1.8, 4.2, 0.0], [1.98, 0.0, 0.0], [4.14, 0.5, 1.17], [2.09, 2.03, 1.32], [6.15, 3.35, 1.59], [6.15, 3.35, 22.8], [2.09, 2.03, 23.08], [4.14, 0.5, 23.23], [8.25, 6.72, 0.0], [6.16, 8.1, 0.0], [3.86, 9.46, 0.0], [4.05, 5.27, 0.0], [6.21, 5.77, 1.17], [4.15, 7.3, 1.32], [8.21, 8.61, 1.59], [8.21, 8.61, 22.8], [4.15, 7.3, 23.08], [6.21, 5.77, 23.23], [10.31, 11.99, 0.0], [8.23, 13.37, 0.0], [5.92, 14.73, 0.0], [6.11, 10.53, 0.0], [8.27, 11.03, 1.17], [6.22, 12.56, 1.32], [10.28, 13.88, 1.59], [10.28, 13.88, 22.8], [6.22, 12.56, 23.08], [8.27, 11.03, 23.23], [4.13, 4.7, 2.22], [6.24, 0.9, 2.4], [4.14, 2.33, 2.77], [2.03, 3.76, 3.08], [6.21, 5.15, 3.52], [2.08, 1.34, 3.83], [6.19, 2.73, 4.16], [4.11, 4.13, 4.58], [6.2, 0.31, 4.87], [4.13, 1.72, 5.26], [2.04, 3.15, 5.58], [6.18, 4.53, 5.95], [2.07, 0.73, 6.3], [6.19, 2.11, 6.66], [4.1, 3.52, 7.02], [2.04, 4.97, 7.34], [4.14, 1.11, 7.75], [2.05, 2.54, 8.07], [6.15, 3.91, 8.41], [2.07, 0.14, 8.74], [6.2, 1.48, 9.2], [4.08, 2.89, 9.5], [1.99, 4.38, 9.8], [4.18, 0.55, 10.38], [2.07, 1.92, 10.63], [6.13, 3.26, 10.89], [4.08, 4.77, 11.04], [6.24, 5.29, 12.2], [2.03, 3.85, 12.2], [4.07, 2.41, 12.2], [4.08, 4.78, 13.36], [6.13, 3.26, 13.5], [2.07, 1.92, 13.77], [4.18, 0.56, 14.02], [1.99, 4.38, 14.59], [4.09, 2.89, 14.9], [6.2, 1.48, 15.19], [2.07, 0.14, 15.66], [6.15, 3.91, 15.99], [2.05, 2.54, 16.32], [4.14, 1.11, 16.64], [2.04, 4.97, 17.05], [4.1, 3.52, 17.38], [6.19, 2.11, 17.73], [2.07, 0.73, 18.09], [6.18, 4.53, 18.45], [2.04, 3.15, 18.81], [4.13, 1.72, 19.14], [6.2, 0.31, 19.52], [4.11, 4.13, 19.82], [6.19, 2.73, 20.24], [2.08, 1.34, 20.57], [6.21, 5.15, 20.87], [2.03, 3.76, 21.32], [4.14, 2.33, 21.62], [6.24, 0.9, 22.0], [4.13, 4.7, 22.18], [6.19, 9.97, 2.22], [8.31, 6.17, 2.4], [6.2, 7.6, 2.76], [4.09, 9.02, 3.07], [8.27, 10.42, 3.52], [4.14, 6.6, 3.81], [8.25, 8.0, 4.14], [6.18, 9.4, 4.57], [8.27, 5.57, 4.88], [6.2, 6.98, 5.22], [4.11, 8.4, 5.57], [8.24, 9.82, 5.94], [4.12, 5.98, 6.26], [8.26, 7.39, 6.63], [6.17, 8.8, 6.99], [4.11, 10.22, 7.35], [6.19, 6.38, 7.63], [4.11, 7.79, 8.06], [8.22, 9.19, 8.4], [4.09, 5.37, 8.69], [8.28, 6.77, 9.13], [6.17, 8.18, 9.44], [4.08, 9.62, 9.84], [6.17, 5.83, 9.98], [4.15, 7.16, 10.57], [8.22, 8.5, 10.88], [6.17, 10.01, 11.03], [8.3, 10.55, 12.2], [4.11, 8.96, 12.2], [6.22, 7.68, 12.2], [8.5, 6.33, 12.21], [6.17, 10.01, 13.36], [8.22, 8.51, 13.52], [4.15, 7.17, 13.82], [6.18, 5.83, 14.42], [4.08, 9.62, 14.56], [6.17, 8.19, 14.96], [8.28, 6.77, 15.26], [4.09, 5.37, 15.71], [8.22, 9.2, 16.0], [4.11, 7.8, 16.34], [6.19, 6.38, 16.77], [4.11, 10.22, 17.05], [6.17, 8.8, 17.41], [8.26, 7.39, 17.76], [4.12, 5.98, 18.13], [8.24, 9.82, 18.45], [4.11, 8.4, 18.82], [6.2, 6.98, 19.18], [8.27, 5.57, 19.52], [6.18, 9.4, 19.83], [8.25, 8.0, 20.25], [4.14, 6.6, 20.59], [8.27, 10.42, 20.88], [4.09, 9.02, 21.32], [6.2, 7.6, 21.64], [8.31, 6.17, 21.99], [6.2, 9.97, 22.18], [8.26, 15.24, 2.22], [10.37, 11.43, 2.4], [8.27, 12.87, 2.76], [6.16, 14.28, 3.08], [10.34, 15.68, 3.53], [6.21, 11.87, 3.81], [10.32, 13.27, 4.15], [8.24, 14.67, 4.59], [10.32, 10.84, 4.88], [8.26, 12.26, 5.23], [6.18, 13.66, 5.59], [10.32, 15.08, 5.98], [6.18, 11.25, 6.27], [10.32, 12.68, 6.66], [8.24, 14.08, 7.02], [6.18, 15.49, 7.36], [8.25, 11.67, 7.64], [6.18, 13.06, 8.08], [10.3, 14.5, 8.47], [6.16, 10.64, 8.69], [10.34, 12.06, 9.16], [8.24, 13.47, 9.47], [6.12, 14.89, 9.81], [8.24, 11.1, 9.98], [6.21, 12.44, 10.62], [10.28, 13.85, 10.94], [8.21, 15.3, 11.05], [6.17, 14.33, 12.2], [8.27, 12.97, 12.2], [10.56, 11.64, 12.21], [8.22, 15.3, 13.34], [10.28, 13.86, 13.46], [6.21, 12.44, 13.78], [8.24, 11.1, 14.41], [6.13, 14.9, 14.58], [8.24, 13.47, 14.93], [10.34, 12.07, 15.23], [6.16, 10.64, 15.71], [10.3, 14.5, 15.93], [6.18, 13.06, 16.32], [8.26, 11.67, 16.75], [6.18, 15.49, 17.04], [8.24, 14.08, 17.37], [10.32, 12.68, 17.74], [6.19, 11.25, 18.12], [10.32, 15.08, 18.42], [6.18, 13.67, 18.8], [8.26, 12.26, 19.17], [10.33, 10.85, 19.52], [8.24, 14.68, 19.81], [10.32, 13.27, 20.24], [6.21, 11.87, 20.58], [10.34, 15.68, 20.86], [6.16, 14.28, 21.31], [8.27, 12.87, 21.64], [10.37, 11.43, 22.0], [8.26, 15.24, 22.17], [6.26, 0.96, 12.2]], "top_of_the_easiest_route_A": [[6.18, 1.46, 0.0], [4.1, 2.84, 0.0], [1.8, 4.2, 0.0], [1.98, 0.0, 0.0], [4.14, 0.5, 1.17], [2.09, 2.03, 1.32], [6.15, 3.35, 1.59], [6.15, 3.35, 22.8], [2.09, 2.03, 23.08], [4.14, 0.5, 23.23], [8.25, 6.72, 0.0], [6.16, 8.1, 0.0], [3.86, 9.46, 0.0], [4.05, 5.27, 0.0], [6.21, 5.77, 1.17], [4.15, 7.3, 1.32], [8.21, 8.61, 1.59], [8.21, 8.61, 22.8], [4.15, 7.3, 23.08], [6.21, 5.77, 23.23], [10.31, 11.99, 0.0], [8.23, 13.37, 0.0], [5.92, 14.73, 0.0], [6.11, 10.53, 0.0], [8.27, 11.03, 1.17], [6.22, 12.56, 1.32], [10.28, 13.88, 1.59], [10.28, 13.88, 22.8], [6.22, 12.56, 23.08], [8.27, 11.03, 23.23], [4.12, 4.69, 2.21], [6.23, 0.9, 2.39], [4.13, 2.33, 2.76], [2.01, 3.75, 3.06], [6.19, 5.13, 3.52], [2.06, 1.32, 3.8], [6.17, 2.71, 4.14], [4.08, 4.12, 4.56], [6.17, 0.29, 4.87], [4.11, 1.71, 5.23], [2.01, 3.14, 5.54], [6.14, 4.49, 5.95], [2.02, 0.72, 6.25], [6.15, 2.09, 6.66], [4.05, 3.51, 7.0], [1.99, 4.96, 7.34], [4.08, 1.16, 7.69], [1.97, 2.59, 8.0], [6.04, 3.82, 8.45], [2.03, 0.14, 8.63], [6.13, 1.42, 9.18], [1.86, 4.49, 9.88], [4.18, 0.14, 9.87], [1.88, -0.1, 11.01], [6.07, 3.14, 10.94], [4.09, 4.61, 11.0], [6.24, 5.27, 12.12], [2.13, 3.75, 12.23], [4.26, 2.48, 12.56], [6.44, 1.08, 12.47], [4.16, 4.83, 13.37], [6.28, 3.35, 13.6], [2.16, 1.91, 13.88], [4.21, 0.57, 14.39], [2.09, 4.38, 14.61], [4.18, 2.97, 15.02], [6.29, 1.55, 15.27], [2.12, 0.13, 15.72], [6.24, 3.98, 16.03], [2.11, 2.56, 16.37], [4.19, 1.14, 16.76], [2.11, 4.99, 17.07], [4.17, 3.57, 17.44], [6.25, 2.15, 17.77], [2.11, 0.74, 18.14], [6.23, 4.57, 18.47], [2.09, 3.16, 18.84], [4.17, 1.74, 19.18], [6.24, 0.33, 19.53], [4.15, 4.16, 19.84], [6.22, 2.75, 20.26], [2.11, 1.36, 20.59], [6.23, 5.17, 20.88], [2.05, 3.77, 21.34], [4.15, 2.35, 21.65], [6.25, 0.91, 22.0], [4.14, 4.72, 22.18], [6.18, 9.95, 2.21], [8.3, 6.16, 2.4], [6.19, 7.59, 2.76], [4.08, 9.01, 3.08], [8.25, 10.39, 3.51], [4.12, 6.59, 3.8], [8.23, 7.98, 4.14], [6.15, 9.38, 4.58], [8.23, 5.55, 4.88], [6.16, 6.96, 5.22], [4.08, 8.38, 5.58], [8.21, 9.79, 5.96], [4.09, 5.94, 6.26], [8.2, 7.37, 6.63], [6.14, 8.77, 7.01], [4.05, 10.19, 7.34], [6.16, 6.33, 7.62], [4.11, 7.7, 8.05], [8.18, 9.19, 8.46], [4.01, 5.29, 8.71], [8.29, 6.72, 9.11], [6.21, 8.1, 9.48], [4.14, 9.44, 9.75], [6.11, 5.75, 9.92], [4.15, 7.07, 10.72], [8.35, 8.27, 10.95], [6.21, 9.97, 11.01], [8.4, 10.44, 12.08], [4.14, 9.12, 12.18], [6.25, 7.71, 12.25], [8.42, 6.28, 12.65], [6.24, 10.07, 13.34], [8.29, 8.56, 13.57], [4.23, 7.24, 13.8], [6.28, 5.87, 14.36], [4.16, 9.67, 14.58], [6.24, 8.23, 14.96], [8.35, 6.81, 15.31], [4.19, 5.42, 15.72], [8.3, 9.23, 16.01], [4.18, 7.83, 16.34], [6.26, 6.42, 16.76], [4.17, 10.25, 17.06], [6.23, 8.84, 17.41], [8.31, 7.42, 17.79], [4.18, 6.01, 18.14], [8.3, 9.84, 18.46], [4.16, 8.42, 18.82], [6.24, 7.01, 19.18], [8.3, 5.59, 19.54], [6.21, 9.42, 19.83], [8.28, 8.02, 20.27], [4.17, 6.62, 20.59], [8.3, 10.43, 20.88], [4.11, 9.03, 21.33], [6.22, 7.61, 21.65], [8.32, 6.18, 22.01], [6.21, 9.98, 22.18], [8.24, 15.21, 2.21], [10.36, 11.42, 2.39], [8.25, 12.85, 2.75], [6.14, 14.27, 3.08], [10.32, 15.67, 3.51], [6.19, 11.85, 3.81], [10.3, 13.25, 4.12], [8.21, 14.65, 4.56], [10.3, 10.81, 4.85], [8.22, 12.23, 5.2], [6.14, 13.63, 5.59], [10.27, 15.07, 5.91], [6.15, 11.22, 6.28], [10.29, 12.6, 6.56], [8.18, 14.05, 6.98], [6.12, 15.43, 7.35], [8.22, 11.67, 7.63], [6.13, 13.02, 8.12], [10.27, 14.32, 8.26], [6.12, 10.61, 8.68], [10.3, 12.06, 9.12], [8.2, 13.6, 9.55], [6.05, 14.86, 9.81], [8.14, 11.24, 9.96], [6.13, 12.42, 10.67], [10.29, 13.69, 10.96], [10.34, 15.9, 12.13], [6.23, 14.36, 12.18], [8.28, 12.91, 12.21], [10.55, 11.57, 12.45], [8.3, 15.27, 13.33], [10.35, 13.84, 13.52], [6.3, 12.49, 13.82], [8.35, 11.11, 14.32], [6.24, 14.94, 14.61], [8.31, 13.47, 14.96], [10.42, 12.06, 15.24], [6.25, 10.68, 15.7], [10.37, 14.48, 16.0], [6.25, 13.09, 16.35], [8.33, 11.67, 16.73], [6.24, 15.51, 17.08], [8.3, 14.08, 17.41], [10.38, 12.67, 17.76], [6.24, 11.27, 18.12], [10.36, 15.09, 18.46], [6.22, 13.69, 18.84], [8.3, 12.27, 19.17], [10.37, 10.86, 19.54], [8.28, 14.68, 19.83], [10.35, 13.27, 20.25], [6.24, 11.88, 20.59], [10.36, 15.69, 20.88], [6.18, 14.3, 21.34], [8.28, 12.88, 21.64], [10.38, 11.44, 22.0], [8.27, 15.24, 22.18], [3.08, 2.27, 10.25]]}, "notes_on_the_results": {"doubts": ["For Ti as an interstitial, or on a site beside an interstitial Cu atom, at the boundary: its highest hop along [-111] moves 5 atoms at once, by 9.0 Å in all, in a cell only 9.8 Å wide, so its barrier may depend on that width.", "For Ti as an interstitial, or on a site beside an interstitial Cu atom, at the boundary: its highest hop along [2-57] moves 5 atoms at once, by 9.0 Å in all, in a cell only 9.8 Å wide, so its barrier may depend on that width."]}, "run_times": ["search for forms and paths on the learned potential PET-MAD, 21 runs (107 to 205 atoms): 2 to 3,021 s each on 8 vCPUs (AMD EPYC, AMD EPYC 9755, Intel Xeon).", "search for forms and paths on the learned potential PET-MAD, 3 runs (203 to 205 atoms): 56 to 6,310 s each on 16 vCPUs (AMD EPYC, AMD EPYC 9755).", "force constants on the learned potential PET-MAD, from which DFT's optimiser starts, 36 runs (203 to 205 atoms): 59 to 208 s each on 8 vCPUs (AMD EPYC, AMD EPYC 9755, Intel Xeon).", "r²SCAN relaxations of forms, paths and saddles in the DFT code, 38 runs (203 to 205 atoms): 22 to 151 s each on one H100.", "r²SCAN single point, with a search for lower electronic states, in the DFT code, 19 runs (107 to 205 atoms): 27 to 75 s each on one H100.", "PBEsol stresses of the perfect crystal, for its lattice, in the DFT code (1 atoms): 4 s on 16 vCPUs (AMD EPYC).", "PBEsol single point, with a search for lower electronic states, in the DFT code, 11 runs (107 to 205 atoms): 21 to 35 s each on one H100.", "RPBE stresses of the perfect crystal, for its lattice, in the DFT code (1 atoms): 5 s on 16 vCPUs (AMD EPYC).", "RPBE single point, with a search for lower electronic states, in the DFT code, 11 runs (107 to 205 atoms): 21 to 47 s each on one H100.", "r²SCAN single point, with a search for lower electronic states, in the DFT code (204 atoms): 58 s on one H200.", "PBEsol single point, with a search for lower electronic states, in the DFT code (204 atoms): 28 s on one H200.", "RPBE single point, with a search for lower electronic states, in the DFT code (204 atoms): 30 s on one H200.", "r²SCAN relaxations of forms, paths and saddles in the DFT code, 12 runs (107 to 108 atoms): 187 to 1,778 s each on 8 vCPUs (AMD EPYC, AMD EPYC 9755).", "r²SCAN single point, with a search for lower electronic states, in the DFT code, 2 runs (108 atoms): 371 to 647 s each on 16 vCPUs (AMD EPYC, Intel Xeon 6975P-C).", "PBEsol single point, with a search for lower electronic states, in the DFT code (108 atoms): 311 s on 8 vCPUs (AMD EPYC).", "RPBE single point, with a search for lower electronic states, in the DFT code (108 atoms): 339 s on 8 vCPUs (AMD EPYC)."]}